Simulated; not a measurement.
{"formula": "KYGeSe4", "space_group": "P2_1", "property": "Bader charges", "method": {"name": "r²SCAN+rVV10, with Bader's analysis of the density", "program": "our DFT code", "known_error": "In our tests on over 100 crystals, our DFT code's and VASP's mean charges of an element differed by 0.01 e in the median, and by about 0.3 e at most, in perchlorates, where our DFT code's match a calculation with all the electrons."}, "notes": ["A Bader charge is not an oxidation state: in a salt it's usually smaller, and in an alloy it also counts how the atoms share the space.", "Our own script averages the atoms' charges, and gives any maximum of the density on a bond between two like atoms of a non-metal or metalloid to those atoms.", "The remaining notes are on the crystal's structure and ground state.", "The gap in r²SCAN+rVV10 is typically 20 to 30% too narrow, by our tests."], "structure": {"cell": {"a": 6.722, "b": 6.97, "c": 8.812, "beta": 107.97}, "sites": [["K", "2a", 0.2528, 0, 0.4404], ["Y", "2a", 0.2679, 0.9933, 0.947], ["Ge", "2a", 0.2799, 0.5285, 0.177], ["Se", "2a", 0.0623, 0.5968, 0.9179], ["Se", "2a", 0.077, 0.5323, 0.3475], ["Se", "2a", 0.4631, 0.2707, 0.7745], ["Se", "2a", 0.492, 0.2534, 0.2092]], "relaxed_in": "r²SCAN+rVV10", "starting_structure": "a calculated one from the Open Quantum Materials Database"}, "values": {"mean_charges_e": {"K": 0.84, "Y": 1.98, "Ge": 1.01, "Se": -0.96}, "mean_basin_volumes_Å3": {"K": 22.1, "Y": 15.6, "Ge": 14.6, "Se": 36.0}}, "ground_state": {"method": "r²SCAN+rVV10", "program": "our DFT code", "energy_above_hull_meV_per_atom": 0, "magnetic_order": "none"}, "run_times": {"this_property": ["Our DFT code, r²SCAN+rVV10 single point with Bader charges (14 atoms, 96 k-points): 26 s on 16 vCPUs (Intel Xeon)."]}}